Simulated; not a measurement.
{"formula": "Cs2LiNpBr6", "space_group": "Fm-3m", "property": "band gap", "method": {"name": "HSE06, without phonons or spin–orbit coupling", "program": "dft", "known_error": "We have no test on such magnets, and in our tests on four magnetic dioxides of actinides HSE06 missed the measured gap by 0.3 eV on average."}, "notes": ["The least direct gap is taken within one spin.", "HSE06 with spin–orbit coupling isn't set up here for magnets.", "Spin–orbit coupling, which is left out, splits a partly filled f shell, and may change this gap markedly.", "The remaining notes are on the crystal's structure and ground state.", "A partly filled 5f shell has several states in r²SCAN, and a calculation can end in one that is up to 0.1 eV per atom above the lowest, with another gap and another ranking of the magnetic orders.", "The ground state's moments on neptunium are the spins alone, without the orbital moments that spin–orbit coupling brings. The real moments on neptunium, and their order, may be quite different, or they may vanish.", "r²SCAN puts the filled 5f levels of neptunium too high and the empty ones too low, so the real gap may be much wider than r²SCAN's, as it was by 1.5 to 2 eV in our tests of three dioxides.", "r²SCAN+rVV10 can choose the wrong magnetic order, or give one to a crystal that really has none."], "caution": "Some of these results are doubtful; see the notes after them.", "structure": {"cell": {"a": 11.12}, "sites": [["Cs", "8c", 0.25, 0.25, 0.25], ["Li", "4a", 0, 0, 0], ["Np", "4b", 0.5, 0.5, 0.5], ["Br", "24e", 0.2425, 0, 0]], "relaxed_in": "r²SCAN+rVV10", "starting_structure": "a calculated one from the Alexandria database"}, "values": {"band_gap_eV": 3.69, "gap_type": "indirect, but nearly direct", "valence_top_at": "Γ", "conduction_bottom_at": "L", "least_direct_gap_eV": 3.71, "least_direct_gap_at": "L", "band_gap_with_spin_orbit_eV": null}, "ground_state": {"method": "r²SCAN+rVV10", "program": "dft", "energy_above_hull_meV_per_atom": 8, "band_gap_eV": 1.85, "magnetic_order": "ferromagnetic", "kind_of_order_is_decided_in_this_method": false}, "notes_on_the_results": {"notes": ["Both edges belong to the majority spin.", "HSE06's state is the lower of two that were found with the d or f orbitals filled differently, by 96 meV per atom.", "The remaining notes are on the crystal's structure and ground state.", "The magnetic order is undecided, since the lowest states are too close to rank with confidence.", "A distortion to a lower symmetry strains the crystal by up to 0.8% and shifts atoms by up to 0.02 Å, which is averaged out in the structure that is given."]}, "run_times": {"this_property": ["HSE06 single point with band energies, 2 runs (10 atoms, 3×3×3 k-mesh, bands at 5 k-points, spin-polarised): 84 s to 3.5 min each on 16 vCPUs.", "PBEsol+U single point, 3 runs (10 atoms, 2×2×2 k-mesh, spin-polarised): 11 to 50 s each on 4 vCPUs (Intel Xeon), summing to 74 s.", "PBEsol+U search for the lowest filling of the orbitals (10 atoms, 2×2×2 k-mesh, spin-polarised, light settings): 31 s on 4 vCPUs (Intel Xeon).", "Together these used 86 vCPU-minutes."]}}